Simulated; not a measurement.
{"material": "amorphous Ta₅₂Si₂₈Hf₂₀ oxide", "nominal_atomic_percent": {"Hf": 6.13, "O": 69.33, "Si": 8.59, "Ta": 15.95}, "how_its_cells_were_made": "The learned potential PET-MAD-S 1.6 cooled 6 melts of about 100 atoms (starting temperature 4200 to 4500 K) at 93 to 99 K/ps, with its pressure corrected to DFT's, to 45% of their starting temperature, and then to 300 K in a few ps. VASP, in r²SCAN+rVV10 without spin, then relaxed each glass's atoms and volume at 0 K. Springs kept the hot anions from pairing. So fast a quench leaves more disorder than a real glass has, and the composition may really crystallise or unmix.", "cell": "Number 5 of 6. One cell's values scatter about the glass's.", "atoms_in_the_cell": {"Hf": 7, "O": 70, "Si": 8, "Ta": 16}, "structure": {"method": "A learned potential's quench, last relaxed in r²SCAN+rVV10 by our DFT code.", "cubic_cell_side_angstrom": 11.285, "positions_angstrom": {"Hf": [[8.57, 7.26, 10.49], [2.98, 8.1, 9.44], [3.85, 0.3, 3.72], [4.74, 10.89, 11.08], [2.06, 10.16, 1.32], [5.99, 10.04, 5.53], [9.42, 8.86, 5.02]], "O": [[6.13, 10.39, 9.81], [10.22, 6.78, 9.41], [3.99, 3.56, 3.45], [4.7, 2.29, 8.36], [1.8, 5.14, 4.48], [7.12, 6.06, 10.1], [9.12, 1.89, 6.58], [8.77, 6.69, 4.73], [1.51, 8.31, 1.65], [2.69, 1.58, 4.82], [8.04, 8.66, 0.57], [10.07, 8.09, 6.8], [0.87, 2.73, 10.36], [3.57, 0.92, 10.21], [7.95, 4.0, 8.72], [7.63, 2.76, 4.32], [4.85, 7.7, 8.98], [11.08, 4.24, 8.32], [0.31, 0.04, 9.0], [6.37, 9.2, 7.43], [6.62, 5.26, 5.2], [5.58, 1.51, 0.29], [8.09, 11.16, 8.17], [3.86, 6.71, 6.74], [5.26, 3.04, 5.71], [3.51, 3.09, 0.78], [1.32, 10.35, 6.04], [2.76, 3.56, 6.36], [9.05, 6.18, 0.99], [1.64, 3.09, 2.77], [9.2, 8.19, 2.87], [0.13, 6.31, 2.49], [9.52, 10.61, 5.97], [6.36, 10.77, 1.55], [0.98, 6.61, 6.49], [1.03, 8.81, 8.6], [2.87, 5.34, 1.95], [7.63, 6.65, 7.15], [7.76, 1.8, 1.79], [2.99, 3.98, 9.58], [9.01, 4.45, 6.19], [5.53, 1.58, 3.06], [2.27, 8.32, 4.74], [6.15, 5.0, 2.88], [9.8, 2.0, 9.23], [0.69, 5.33, 11.24], [8.99, 10.8, 2.22], [11.28, 2.97, 5.36], [1.67, 6.33, 8.88], [4.0, 6.53, 3.98], [3.26, 9.88, 8.33], [3.71, 11.25, 1.67], [9.54, 4.49, 3.46], [2.82, 6.96, 11.07], [4.53, 0.33, 5.87], [4.79, 9.93, 3.97], [5.86, 7.77, 5.48], [2.35, 1.18, 7.57], [8.16, 8.73, 9.24], [9.96, 1.44, 0.61], [3.22, 9.5, 11.01], [7.59, 9.52, 4.31], [5.68, 5.27, 8.07], [1.99, 10.57, 3.44], [11.14, 9.17, 4.18], [9.93, 1.71, 3.29], [6.34, 7.9, 2.57], [5.83, 3.79, 10.3], [7.11, 0.37, 5.82], [0.84, 11.28, 0.36]], "Si": [[6.32, 1.13, 1.68], [3.01, 3.73, 2.16], [1.31, 9.62, 4.59], [6.6, 4.77, 9.31], [8.05, 5.75, 5.88], [9.21, 1.08, 1.97], [7.2, 9.89, 8.71], [8.48, 0.33, 6.65]], "Ta": [[2.53, 6.6, 5.4], [5.89, 3.46, 4.04], [7.69, 9.35, 2.22], [5.79, 6.67, 3.84], [4.26, 2.69, 10.31], [9.62, 6.31, 2.7], [0.0, 7.38, 7.97], [1.67, 6.49, 1.16], [5.67, 7.08, 7.4], [3.92, 2.01, 6.71], [1.72, 10.76, 7.84], [11.2, 1.2, 10.47], [9.48, 3.03, 4.57], [1.74, 3.24, 4.74], [9.47, 3.27, 7.98], [1.24, 4.61, 9.6]]}}, "density": {"method": "The volume that VASP's r²SCAN+rVV10 gave after the learned potential's quench.", "known_error": "It was 4% from the measured density (root mean square) in 45 oxide glasses and dense films.", "g_per_cm3": 6.34}, "thermal_conductivity": {"method": "Calculated by the harmonic theory of Allen and Feldman, in r²SCAN+rVV10 without spin, by our plane-wave PAW DFT code. That relaxed the cell's atoms again at its volume, to 0.003 eV/Å, and found its force constants by perturbation theory, at 500 eV and Γ. They were interpolated to 4×4×4 wavevectors, with the long-ranged forces of the Born charges. A mode's diffusivity sums its couplings to the others by the heat flux, and we gave that sum's delta function a Gaussian's standard deviation of 1.2 meV, which is four spacings of the lower half of the modes. The modes have Bose–Einstein statistics, and the structure is frozen at every temperature. Anharmonicity, the long free paths of sound waves, any electrons' heat and a film's interfaces are left out.", "known_error": "It usually reads low, and it failed its check on films. For about 55 bulk oxide glasses at room temperature, it gave a median 0.8 of the measured value, and 0.65 to 1.1 for eight in ten. About a quarter of those were measured as diffusivities, which we multiplied by our own heat capacities. For 19 oxide and nitride films the median was 0.8 too, but that range was 0.5 to 1.6, and it predicted the changes between one laboratory's films no better than assuming none. In–Zn and In–Ga–Zn oxides read 0.45 to 0.75, and no oxide of Hf or Zr could be checked. Other temperatures are nearly unchecked, and the cold values can be much lower still, as Si₃N₄'s was at 100 K.", "at_300_k_w_per_m_k": 0.618, "along_x_y_and_z_at_300_k_w_per_m_k": [0.609, 0.629, 0.617], "by_temperature_w_per_m_k": {"100 K": 0.349, "150 K": 0.45, "200 K": 0.522, "250 K": 0.576, "300 K": 0.618, "400 K": 0.678, "500 K": 0.716, "600 K": 0.74}}, "dielectric_response": {"method": "Perturbation theory in r²SCAN+rVV10 by our DFT code, on a shifted 2×2×2 mesh, with the ions' part from the harmonic modes at Γ. One soft mode can dominate that part in a cell.", "known_error": "These weren't themselves checked against measurements. In 356 oxide cells both constants were a median 2% above those of a method in VASP, whose static constant erred by about 25% against measured oxides. That one was 1.6 to 1.8 times too high for five of nine films with much La or Zr, and only 0.4 to 0.6 of the four highest measured constants, those of Nb₂O₅, SrTa₂O₆, LaLuO₃ and a bismuth borate.", "electronic_dielectric_constant": 3.6, "static_dielectric_constant": 11.7, "mean_born_charges_e": {"Hf": 4.86, "O": -2.26, "Si": 3.86, "Ta": 5.84}}, "run_times": ["r²SCAN+rVV10 relaxation, perturbation theory with a field and Allen–Feldman sums in our DFT code (101 atoms): 681 s on 16 vCPUs (AMD EPYC)."]}